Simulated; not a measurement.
{"material": "amorphous Ga₀.₉Be₀.₁O₁.₄₅ on GaN", "family": "amorphous insulators on GaN and silicon carbide", "design": {"channel": "GaN", "host": "Ga", "guest": "Be", "share": 0.1, "nitrogen": 0}, "what": "one periodic stack of amorphous Ga₀.₉Be₀.₁O₁.₄₅ and GaN(0001), with two interfaces", "formula": "Be5Ga168H18N120O86", "method": "Quenched from the melt with the learned potential PET-MAD, and partly relaxed in r²SCAN with the channel's inner planes held. The barriers use this stack's line-up, HSE06 edges for the channel, and dielectric-dependent PBE0 edges for the vibrating glass. The channel is two mirrored halves, whose backs are capped with hydrogen and face each other across a gap.", "check_against_measurements": {"summary": "Barriers for holes were compared with 18 photoemission values from three groups, mostly of simple oxides on GaN. A change of insulator within one group's values was 0.63 eV off, against 1.03 eV for predicting no change, but among the metal oxides alone it was hardly better than predicting no change. Barriers for electrons failed the same check (1.6 eV off, no better than no change), and oxynitrides, the interface's own dipole and the other properties are unchecked.", "properties": {"barrier for holes": {"bar": "missed, with an error in a change of 0.63 eV, where 0.5 was allowed and predicting no change gives 1.03", "least_change_taken_as_resolved": "0.65 eV"}}, "failed": {"barrier for electrons": "an error in a change of 1.63 eV, against a bar of 0.50 and 1.60 for predicting no change"}}, "known_limit": "Against 12 measured cases on GaN and SiC, ten of this method's conduction edges were within about 0.8 eV, as often high as low. MgO's was about 3 eV too low, and that of an oxide of Al and Ti 1.5 eV too high. So a change in the barrier for electrons between insulators was no better than predicting none.", "caveats": ["By our own rule, a cell is partly crystallised if its cations' strongest Bragg peak is over half a perfect crystal's. Glassy ones have 0.15 to 0.4 of it, and some lie between.", "The hybrid's gaps of these glasses can miss those of real films by about 2 eV either way. Silica's is 9.9 eV against a measured 8.9 (Afanas'ev and Stesmans, 2000), and MgO's barriers on GaN are 2.3 eV for holes and 0.1 for electrons, against a measured 1.2 and 2.8 (Supardan and colleagues, 2019)."], "against_photoemission": "This very pair wasn't compared. In the check's Ga₂O₃ on GaN, the insulator's conduction edge over the channel's valence edge is 0.38 eV below one group's measured value, and the barrier for holes is within 0.1 eV of one group's measured value. This design may miss by another amount.", "quench_ps": 14.7, "partly_crystallised": false, "strongest_bragg_peak_of_the_cations": 0.208, "barriers_ev": {"electrons": -0.012, "holes": 1.631}, "r2scan_gap_at_one_k_point_ev": 2.321, "largest_force_left_ev_angstrom": 0.131, "structure_from_learned_potential": {"lattice_angstrom": [[9.567, 5.524, 0.0], [-9.567, 5.524, 0.0], [0.0, 0.0, 46.214]], "sites_fractional": [["Ga", 0.9986, 0.5005, 0.6077], ["Ga", 0.1662, 0.8296, 0.606], ["Ga", 0.9902, 0.9895, 0.608], ["Ga", 0.1628, 0.3312, 0.6068], ["Ga", 0.3367, 0.6645, 0.608], ["Ga", 0.3263, 0.1572, 0.6042], ["Ga", 0.4971, 0.4934, 0.6058], ["Ga", 0.6654, 0.8272, 0.6087], ["Ga", 0.503, 0.9958, 0.6079], ["Ga", 0.6629, 0.3235, 0.6057], ["Ga", 0.8333, 0.6628, 0.6082], ["Ga", 0.8315, 0.1648, 0.6077], ["N", 0.1686, 0.6626, 0.5938], ["N", 0.3356, 0.9942, 0.5928], ["N", 0.1581, 0.1611, 0.5938], ["N", 0.331, 0.4958, 0.5931], ["N", 0.5009, 0.8283, 0.5933], ["N", 0.4959, 0.3268, 0.5923], ["N", 0.6655, 0.6608, 0.5938], ["N", 0.8288, 0.9968, 0.5941], ["N", 0.6666, 0.1602, 0.5922], ["N", 0.8299, 0.4952, 0.5938], ["N", 0.9979, 0.8282, 0.5923], ["N", 0.9972, 0.3324, 0.5936], ["Ga", 0.1673, 0.666, 0.5513], ["Ga", 0.3343, 0.9987, 0.5507], ["Ga", 0.1646, 0.1658, 0.5511], ["Ga", 0.333, 0.4998, 0.551], ["Ga", 0.5004, 0.8327, 0.5514], ["Ga", 0.4999, 0.3329, 0.5505], ["Ga", 0.6671, 0.6665, 0.5514], ["Ga", 0.8326, 0.9996, 0.5516], ["Ga", 0.6667, 0.1653, 0.5507], ["Ga", 0.8331, 0.4999, 0.5513], ["Ga", 0.9995, 0.8328, 0.5509], ["Ga", 0.9992, 0.3332, 0.5513], ["N", 0.0, 0.5, 0.5371], ["N", 0.1667, 0.8333, 0.5371], ["N", 0.0, 0.0, 0.5371], ["N", 0.1667, 0.3333, 0.5371], ["N", 0.3333, 0.6667, 0.5371], ["N", 0.3333, 0.1667, 0.5371], ["N", 0.5, 0.5, 0.5371], ["N", 0.6667, 0.8333, 0.5371], ["N", 0.5, 0.0, 0.5371], ["N", 0.6667, 0.3333, 0.5371], ["N", 0.8333, 0.6667, 0.5371], ["N", 0.8333, 0.1667, 0.5371], ["Ga", 0.0, 0.5, 0.4947], ["Ga", 0.1667, 0.8333, 0.4947], ["Ga", 0.0, 0.0, 0.4947], ["Ga", 0.1667, 0.3333, 0.4947], ["Ga", 0.3333, 0.6667, 0.4947], ["Ga", 0.3333, 0.1667, 0.4947], ["Ga", 0.5, 0.5, 0.4947], ["Ga", 0.6667, 0.8333, 0.4947], ["Ga", 0.5, 0.0, 0.4947], ["Ga", 0.6667, 0.3333, 0.4947], ["Ga", 0.8333, 0.6667, 0.4947], ["Ga", 0.8333, 0.1667, 0.4947], ["N", 0.1667, 0.6667, 0.4809], ["N", 0.3333, 1.0, 0.4809], ["N", 0.1667, 0.1667, 0.4809], ["N", 0.3333, 0.5, 0.4809], ["N", 0.5, 0.8333, 0.4809], ["N", 0.5, 0.3333, 0.4809], ["N", 0.6667, 0.6667, 0.4809], ["N", 0.8333, 1.0, 0.4809], ["N", 0.6667, 0.1667, 0.4809], ["N", 0.8333, 0.5, 0.4809], ["N", 0.0, 0.8333, 0.4809], ["N", 1.0, 0.3333, 0.4809], ["Ga", 0.1667, 0.6667, 0.4385], ["Ga", 0.3333, 1.0, 0.4385], ["Ga", 0.1667, 0.1667, 0.4385], ["Ga", 0.3333, 0.5, 0.4385], ["Ga", 0.5, 0.8333, 0.4385], ["Ga", 0.5, 0.3333, 0.4385], ["Ga", 0.6667, 0.6667, 0.4385], ["Ga", 0.8333, 1.0, 0.4385], ["Ga", 0.6667, 0.1667, 0.4385], ["Ga", 0.8333, 0.5, 0.4385], ["Ga", 0.0, 0.8333, 0.4385], ["Ga", 1.0, 0.3333, 0.4385], ["N", 0.0, 0.5, 0.4247], ["N", 0.1667, 0.8333, 0.4247], ["N", 0.0, 0.0, 0.4247], ["N", 0.1667, 0.3333, 0.4247], ["N", 0.3333, 0.6667, 0.4247], ["N", 0.3333, 0.1667, 0.4247], ["N", 0.5, 0.5, 0.4247], ["N", 0.6667, 0.8333, 0.4247], ["N", 0.5, 0.0, 0.4247], ["N", 0.6667, 0.3333, 0.4247], ["N", 0.8333, 0.6667, 0.4247], ["N", 0.8333, 0.1667, 0.4247], ["Ga", 0.0, 0.5, 0.3823], ["Ga", 0.1667, 0.8333, 0.3823], ["Ga", 0.0, 0.0, 0.3823], ["Ga", 0.1667, 0.3333, 0.3823], ["Ga", 0.3333, 0.6667, 0.3823], ["Ga", 0.3333, 0.1667, 0.3823], ["Ga", 0.5, 0.5, 0.3823], ["Ga", 0.6667, 0.8333, 0.3823], ["Ga", 0.5, 0.0, 0.3823], ["Ga", 0.6667, 0.3333, 0.3823], ["Ga", 0.8333, 0.6667, 0.3823], ["Ga", 0.8333, 0.1667, 0.3823], ["N", 0.1667, 0.6667, 0.3685], ["N", 0.3333, 1.0, 0.3685], ["N", 0.1667, 0.1667, 0.3685], ["N", 0.3333, 0.5, 0.3685], ["N", 0.5, 0.8333, 0.3685], ["N", 0.5, 0.3333, 0.3685], ["N", 0.6667, 0.6667, 0.3685], ["N", 0.8333, 1.0, 0.3685], ["N", 0.6667, 0.1667, 0.3685], ["N", 0.8333, 0.5, 0.3685], ["N", 0.0, 0.8333, 0.3685], ["N", 1.0, 0.3333, 0.3685], ["H", 0.3333, 1.0, 0.3464], ["H", 0.1667, 0.1667, 0.3464], ["H", 0.3333, 0.5, 0.3464], ["H", 0.5, 0.8333, 0.3464], ["H", 0.6667, 0.6667, 0.3464], ["H", 0.6667, 0.1667, 0.3464], ["H", 0.8333, 0.5, 0.3464], ["H", 0.0, 0.8333, 0.3464], ["H", 1.0, 0.3333, 0.3464], ["Ga", 0.9993, 0.5005, 0.9997], ["Ga", 0.168, 0.8351, 0.0001], ["Ga", 0.9986, 0.9969, 0.0012], ["Ga", 0.1631, 0.3297, 0.0016], ["Ga", 0.334, 0.6614, 0.0022], ["Ga", 0.3378, 0.1654, 0.9954], ["Ga", 0.4966, 0.495, 0.9977], ["Ga", 0.6653, 0.8316, 0.001], ["Ga", 0.5006, 0.9949, 0.9991], ["Ga", 0.6667, 0.3317, 0.0009], ["Ga", 0.8307, 0.6641, 0.0025], ["Ga", 0.8314, 0.1637, 0.0015], ["N", 0.1675, 0.6659, 0.0137], ["N", 0.3371, 0.0021, 0.0127], ["N", 0.17, 0.1634, 0.0124], ["N", 0.331, 0.4938, 0.0146], ["N", 0.4986, 0.83, 0.0147], ["N", 0.498, 0.3297, 0.0128], ["N", 0.6609, 0.6614, 0.014], ["N", 0.8331, 0.9978, 0.0152], ["N", 0.664, 0.1633, 0.0138], ["N", 0.8329, 0.4981, 0.0146], ["N", 0.9994, 0.8315, 0.0146], ["N", 0.9979, 0.3336, 0.0142], ["Ga", 0.1666, 0.6666, 0.056], ["Ga", 0.3345, 0.0014, 0.0552], ["Ga", 0.1683, 0.1661, 0.0554], ["Ga", 0.3339, 0.4992, 0.0564], ["Ga", 0.5001, 0.8335, 0.0565], ["Ga", 0.4989, 0.3326, 0.0551], ["Ga", 0.6649, 0.6654, 0.056], ["Ga", 0.8333, 0.9995, 0.0567], ["Ga", 0.6659, 0.166, 0.056], ["Ga", 0.8334, 0.4994, 0.0565], ["Ga", 0.0003, 0.8333, 0.0565], ["Ga", 0.9998, 0.3338, 0.0563], ["N", 0.0, 0.5, 0.07], ["N", 0.1667, 0.8333, 0.07], ["N", 0.0, 0.0, 0.07], ["N", 0.1667, 0.3333, 0.07], ["N", 0.3333, 0.6667, 0.07], ["N", 0.3333, 0.1667, 0.07], ["N", 0.5, 0.5, 0.07], ["N", 0.6667, 0.8333, 0.07], ["N", 0.5, 0.0, 0.07], ["N", 0.6667, 0.3333, 0.07], ["N", 0.8333, 0.6667, 0.07], ["N", 0.8333, 0.1667, 0.07], ["Ga", 0.0, 0.5, 0.1124], ["Ga", 0.1667, 0.8333, 0.1124], ["Ga", 0.0, 0.0, 0.1124], ["Ga", 0.1667, 0.3333, 0.1124], ["Ga", 0.3333, 0.6667, 0.1124], ["Ga", 0.3333, 0.1667, 0.1124], ["Ga", 0.5, 0.5, 0.1124], ["Ga", 0.6667, 0.8333, 0.1124], ["Ga", 0.5, 0.0, 0.1124], ["Ga", 0.6667, 0.3333, 0.1124], ["Ga", 0.8333, 0.6667, 0.1124], ["Ga", 0.8333, 0.1667, 0.1124], ["N", 0.1667, 0.6667, 0.1262], ["N", 0.3333, 1.0, 0.1262], ["N", 0.1667, 0.1667, 0.1262], ["N", 0.3333, 0.5, 0.1262], ["N", 0.5, 0.8333, 0.1262], ["N", 0.5, 0.3333, 0.1262], ["N", 0.6667, 0.6667, 0.1262], ["N", 0.8333, 1.0, 0.1262], ["N", 0.6667, 0.1667, 0.1262], ["N", 0.8333, 0.5, 0.1262], ["N", 0.0, 0.8333, 0.1262], ["N", 1.0, 0.3333, 0.1262], ["Ga", 0.1667, 0.6667, 0.1686], ["Ga", 0.3333, 1.0, 0.1686], ["Ga", 0.1667, 0.1667, 0.1686], ["Ga", 0.3333, 0.5, 0.1686], ["Ga", 0.5, 0.8333, 0.1686], ["Ga", 0.5, 0.3333, 0.1686], ["Ga", 0.6667, 0.6667, 0.1686], ["Ga", 0.8333, 1.0, 0.1686], ["Ga", 0.6667, 0.1667, 0.1686], ["Ga", 0.8333, 0.5, 0.1686], ["Ga", 0.0, 0.8333, 0.1686], ["Ga", 1.0, 0.3333, 0.1686], ["N", 0.0, 0.5, 0.1824], ["N", 0.1667, 0.8333, 0.1824], ["N", 0.0, 0.0, 0.1824], ["N", 0.1667, 0.3333, 0.1824], ["N", 0.3333, 0.6667, 0.1824], ["N", 0.3333, 0.1667, 0.1824], ["N", 0.5, 0.5, 0.1824], ["N", 0.6667, 0.8333, 0.1824], ["N", 0.5, 0.0, 0.1824], ["N", 0.6667, 0.3333, 0.1824], ["N", 0.8333, 0.6667, 0.1824], ["N", 0.8333, 0.1667, 0.1824], ["Ga", 0.0, 0.5, 0.2248], ["Ga", 0.1667, 0.8333, 0.2248], ["Ga", 0.0, 0.0, 0.2248], ["Ga", 0.1667, 0.3333, 0.2248], ["Ga", 0.3333, 0.6667, 0.2248], ["Ga", 0.3333, 0.1667, 0.2248], ["Ga", 0.5, 0.5, 0.2248], ["Ga", 0.6667, 0.8333, 0.2248], ["Ga", 0.5, 0.0, 0.2248], ["Ga", 0.6667, 0.3333, 0.2248], ["Ga", 0.8333, 0.6667, 0.2248], ["Ga", 0.8333, 0.1667, 0.2248], ["N", 0.1667, 0.6667, 0.2386], ["N", 0.3333, 1.0, 0.2386], ["N", 0.1667, 0.1667, 0.2386], ["N", 0.3333, 0.5, 0.2386], ["N", 0.5, 0.8333, 0.2386], ["N", 0.5, 0.3333, 0.2386], ["N", 0.6667, 0.6667, 0.2386], ["N", 0.8333, 1.0, 0.2386], ["N", 0.6667, 0.1667, 0.2386], ["N", 0.8333, 0.5, 0.2386], ["N", 0.0, 0.8333, 0.2386], ["N", 1.0, 0.3333, 0.2386], ["H", 0.3333, 1.0, 0.2607], ["H", 0.1667, 0.1667, 0.2607], ["H", 0.3333, 0.5, 0.2607], ["H", 0.5, 0.8333, 0.2607], ["H", 0.6667, 0.6667, 0.2607], ["H", 0.6667, 0.1667, 0.2607], ["H", 0.8333, 0.5, 0.2607], ["H", 0.0, 0.8333, 0.2607], ["H", 1.0, 0.3333, 0.2607], ["Ga", 0.343, 0.7701, 0.8488], ["O", 0.9679, 0.6446, 0.9156], ["O", 0.1498, 0.3275, 0.9611], ["O", 0.1368, 0.115, 0.6908], ["Ga", 0.1024, 0.7958, 0.7265], ["Ga", 0.3725, 0.7573, 0.7304], ["O", 0.5841, 0.8792, 0.9112], ["O", 0.3673, 0.3722, 0.7852], ["Ga", 0.5591, 0.4758, 0.7756], ["O", 0.2116, 0.6017, 0.8657], ["Ga", 0.7075, 0.6425, 0.7249], ["O", 0.8267, 0.817, 0.9082], ["Ga", 0.705, 0.5242, 0.8772], ["O", 0.0376, 0.2845, 0.8606], ["O", 0.5093, 0.9067, 0.7514], ["O", 0.3627, 0.166, 0.9541], ["O", 0.6166, 0.1065, 0.8507], ["O", 0.7168, 0.4817, 0.7141], ["O", 0.1389, 0.126, 0.8005], ["O", 0.1788, 0.8535, 0.9611], ["Ga", 0.5076, 0.9093, 0.7904], ["Ga", 0.8219, 0.518, 0.9422], ["Be", 0.9387, 0.7367, 0.8294], ["Ga", 0.0053, 0.1637, 0.9432], ["Ga", 0.7247, 0.7803, 0.7874], ["O", 0.8638, 0.4187, 0.7545], ["O", 0.7992, 0.7808, 0.6969], ["O", 0.8753, 0.1091, 0.913], ["O", 0.3616, 0.155, 0.8355], ["O", 0.6276, 0.1536, 0.9153], ["O", 0.1301, 0.1658, 0.9128], ["O", 0.8429, 0.1601, 0.9623], ["O", 0.5891, 0.6109, 0.8057], ["O", 0.125, 0.2594, 0.7484], ["O", 0.3106, 0.1414, 0.6441], ["Ga", 0.9691, 0.9511, 0.7083], ["O", 0.0872, 0.7128, 0.7643], ["O", 0.3533, 0.9273, 0.8656], ["Ga", 0.981, 0.0108, 0.8221], ["O", 0.9916, 0.5305, 0.9602], ["Ga", 0.7022, 0.9705, 0.7316], ["O", 0.832, 0.3125, 0.8116], ["O", 0.1573, 0.8324, 0.6455], ["O", 0.4958, 0.7503, 0.8557], ["O", 0.0654, 0.8594, 0.6915], ["O", 0.3778, 0.6654, 0.6477], ["Ga", 0.9868, 0.3009, 0.82], ["O", 0.2969, 0.8745, 0.7237], ["O", 0.8837, 0.0529, 0.7133], ["O", 0.3184, 0.4283, 0.7004], ["O", 0.6088, 0.6209, 0.8742], ["Ga", 0.7781, 0.4366, 0.8219], ["O", 0.3111, 0.5799, 0.7476], ["O", 0.1127, 0.8426, 0.8299], ["O", 0.89, 0.1098, 0.8158], ["O", 0.879, 0.8299, 0.8116], ["O", 0.309, 0.1628, 0.7401], ["Ga", 0.5067, 0.5995, 0.8405], ["O", 0.9148, 0.6042, 0.8109], ["O", 0.5385, 0.9797, 0.6466], ["Ga", 0.1482, 0.9965, 0.6619], ["O", 0.033, 0.9164, 0.7443], ["Ga", 0.7175, 0.0249, 0.8351], ["O", 0.2852, 0.9947, 0.7778], ["O", 0.335, 0.7953, 0.8088], ["O", 0.9897, 0.3622, 0.7036], ["Ga", 0.5389, 0.8244, 0.6693], ["O", 0.3478, 0.4177, 0.8464], ["Ga", 0.4464, 0.8054, 0.9401], ["Ga", 0.2122, 0.4294, 0.8678], ["Be", 0.4084, 0.5547, 0.7227], ["O", 0.9979, 0.5143, 0.6484], ["Be", 0.6055, 0.3108, 0.7122], ["O", 0.5742, 0.099, 0.795], ["O", 0.464, 0.4654, 0.9586], ["O", 0.6779, 0.8075, 0.6485], ["Ga", 0.3149, 0.4694, 0.9445], ["Ga", 0.9623, 0.2247, 0.7304], ["O", 0.8413, 0.1976, 0.6481], ["Ga", 0.0046, 0.6847, 0.6664], ["Ga", 0.1631, 0.0736, 0.7642], ["O", 0.6745, 0.8376, 0.9613], ["O", 0.4143, 0.1672, 0.8994], ["O", 0.6401, 0.8824, 0.8075], ["O", 0.4534, 0.7001, 0.7026], ["Ga", 0.1902, 0.8254, 0.7955], ["O", 0.5249, 0.9733, 0.9598], ["O", 0.0765, 0.0491, 0.8566], ["Ga", 0.8226, 0.8268, 0.9476], ["Ga", 0.2443, 0.0904, 0.9208], ["Ga", 0.4792, 0.2952, 0.6576], ["O", 0.6218, 0.9772, 0.6959], ["O", 0.6819, 0.4461, 0.913], ["Ga", 0.3346, 0.4931, 0.6634], ["Be", 0.2508, 0.6188, 0.8985], ["Ga", 0.8647, 0.4388, 0.7127], ["O", 0.4621, 0.2706, 0.6957], ["O", 0.1581, 0.3675, 0.647], ["Ga", 0.7035, 0.057, 0.9343], ["O", 0.7098, 0.8226, 0.75], ["Ga", 0.9014, 0.5855, 0.7708], ["Ga", 0.6699, 0.1348, 0.6696], ["O", 0.6227, 0.3568, 0.7948], ["O", 0.6543, 0.379, 0.8514], ["Ga", 0.2994, 0.2705, 0.8188], ["O", 0.569, 0.21, 0.7417], ["Ga", 0.9966, 0.3546, 0.6639], ["O", 0.1479, 0.9281, 0.8963], ["O", 0.8232, 0.6696, 0.9623], ["Ga", 0.3989, 0.0527, 0.7441], ["O", 0.6173, 0.2697, 0.6435], ["O", 0.4635, 0.45, 0.6456], ["O", 0.2688, 0.4918, 0.9067], ["O", 0.3495, 0.6438, 0.9621], ["O", 0.9697, 0.9515, 0.6471], ["Ga", 0.668, 0.8098, 0.8855], ["Ga", 0.5407, 0.1937, 0.8246], ["O", 0.7165, 0.2746, 0.6959], ["Ga", 0.7106, 0.2424, 0.7685], ["O", 0.9832, 0.9933, 0.9606], ["Ga", 0.2184, 0.988, 0.8568], ["Ga", 0.981, 0.1095, 0.882], ["O", 0.1544, 0.4181, 0.8054], ["Ga", 0.5086, 0.0725, 0.8846], ["O", 0.7614, 0.6268, 0.7649], ["O", 0.5241, 0.5331, 0.7391], ["O", 0.7935, 0.9643, 0.8636], ["Ga", 0.1185, 0.6987, 0.9402], ["Ga", 0.9659, 0.7826, 0.8939], ["Ga", 0.2313, 0.4199, 0.7703], ["Be", 0.8097, 0.7928, 0.6614], ["O", 0.2769, 0.7378, 0.9182], ["O", 0.8763, 0.6762, 0.8619], ["O", 0.795, 0.1465, 0.7526], ["O", 0.0103, 0.6224, 0.7048], ["O", 0.6824, 0.349, 0.9611], ["Ga", 0.2916, 0.2524, 0.7086], ["O", 0.8433, 0.6723, 0.6484], ["Ga", 0.5482, 0.2638, 0.931]]}, "structure_after_r2scan": {"lattice_angstrom": [[9.567, 5.524, 0.0], [-9.567, 5.524, 0.0], [0.0, 0.0, 46.214]], "sites_fractional": [["Ga", 0.9986, 0.5005, 0.6077], ["Ga", 0.1662, 0.8296, 0.606], ["Ga", 0.9902, 0.9895, 0.608], ["Ga", 0.1628, 0.3312, 0.6068], ["Ga", 0.3367, 0.6645, 0.608], ["Ga", 0.3263, 0.1572, 0.6042], ["Ga", 0.4971, 0.4934, 0.6058], ["Ga", 0.6654, 0.8272, 0.6087], ["Ga", 0.503, 0.9958, 0.6079], ["Ga", 0.6629, 0.3235, 0.6057], ["Ga", 0.8333, 0.6628, 0.6082], ["Ga", 0.8315, 0.1648, 0.6077], ["N", 0.1686, 0.6626, 0.5938], ["N", 0.3356, 0.9942, 0.5928], ["N", 0.1581, 0.1611, 0.5938], ["N", 0.331, 0.4958, 0.5931], ["N", 0.5009, 0.8283, 0.5933], ["N", 0.4959, 0.3268, 0.5923], ["N", 0.6655, 0.6608, 0.5938], ["N", 0.8288, 0.9968, 0.5941], ["N", 0.6666, 0.1602, 0.5922], ["N", 0.8299, 0.4952, 0.5938], ["N", 0.9979, 0.8282, 0.5923], ["N", 0.9972, 0.3324, 0.5936], ["Ga", 0.1673, 0.666, 0.5513], ["Ga", 0.3343, 0.9987, 0.5507], ["Ga", 0.1646, 0.1658, 0.5511], ["Ga", 0.333, 0.4998, 0.551], ["Ga", 0.5004, 0.8327, 0.5514], ["Ga", 0.4999, 0.3329, 0.5505], ["Ga", 0.6671, 0.6665, 0.5514], ["Ga", 0.8326, 0.9996, 0.5516], ["Ga", 0.6667, 0.1653, 0.5507], ["Ga", 0.8331, 0.4999, 0.5513], ["Ga", 0.9995, 0.8328, 0.5509], ["Ga", 0.9992, 0.3332, 0.5513], ["N", 0.0, 0.5, 0.5371], ["N", 0.1667, 0.8333, 0.5371], ["N", 0.0, 0.0, 0.5371], ["N", 0.1667, 0.3333, 0.5371], ["N", 0.3333, 0.6667, 0.5371], ["N", 0.3333, 0.1667, 0.5371], ["N", 0.5, 0.5, 0.5371], ["N", 0.6667, 0.8333, 0.5371], ["N", 0.5, 0.0, 0.5371], ["N", 0.6667, 0.3333, 0.5371], ["N", 0.8333, 0.6667, 0.5371], ["N", 0.8333, 0.1667, 0.5371], ["Ga", 0.0, 0.5, 0.4947], ["Ga", 0.1667, 0.8333, 0.4947], ["Ga", 0.0, 0.0, 0.4947], ["Ga", 0.1667, 0.3333, 0.4947], ["Ga", 0.3333, 0.6667, 0.4947], ["Ga", 0.3333, 0.1667, 0.4947], ["Ga", 0.5, 0.5, 0.4947], ["Ga", 0.6667, 0.8333, 0.4947], ["Ga", 0.5, 0.0, 0.4947], ["Ga", 0.6667, 0.3333, 0.4947], ["Ga", 0.8333, 0.6667, 0.4947], ["Ga", 0.8333, 0.1667, 0.4947], ["N", 0.1667, 0.6667, 0.4809], ["N", 0.3333, 1.0, 0.4809], ["N", 0.1667, 0.1667, 0.4809], ["N", 0.3333, 0.5, 0.4809], ["N", 0.5, 0.8333, 0.4809], ["N", 0.5, 0.3333, 0.4809], ["N", 0.6667, 0.6667, 0.4809], ["N", 0.8333, 1.0, 0.4809], ["N", 0.6667, 0.1667, 0.4809], ["N", 0.8333, 0.5, 0.4809], ["N", 0.0, 0.8333, 0.4809], ["N", 1.0, 0.3333, 0.4809], ["Ga", 0.1667, 0.6667, 0.4385], ["Ga", 0.3333, 1.0, 0.4385], ["Ga", 0.1667, 0.1667, 0.4385], ["Ga", 0.3333, 0.5, 0.4385], ["Ga", 0.5, 0.8333, 0.4385], ["Ga", 0.5, 0.3333, 0.4385], ["Ga", 0.6667, 0.6667, 0.4385], ["Ga", 0.8333, 1.0, 0.4385], ["Ga", 0.6667, 0.1667, 0.4385], ["Ga", 0.8333, 0.5, 0.4385], ["Ga", 0.0, 0.8333, 0.4385], ["Ga", 1.0, 0.3333, 0.4385], ["N", 0.0, 0.5, 0.4247], ["N", 0.1667, 0.8333, 0.4247], ["N", 0.0, 0.0, 0.4247], ["N", 0.1667, 0.3333, 0.4247], ["N", 0.3333, 0.6667, 0.4247], ["N", 0.3333, 0.1667, 0.4247], ["N", 0.5, 0.5, 0.4247], ["N", 0.6667, 0.8333, 0.4247], ["N", 0.5, 0.0, 0.4247], ["N", 0.6667, 0.3333, 0.4247], ["N", 0.8333, 0.6667, 0.4247], ["N", 0.8333, 0.1667, 0.4247], ["Ga", 0.0, 0.5, 0.3823], ["Ga", 0.1667, 0.8333, 0.3823], ["Ga", 0.0, 0.0, 0.3823], ["Ga", 0.1667, 0.3333, 0.3823], ["Ga", 0.3333, 0.6667, 0.3823], ["Ga", 0.3333, 0.1667, 0.3823], ["Ga", 0.5, 0.5, 0.3823], ["Ga", 0.6667, 0.8333, 0.3823], ["Ga", 0.5, 0.0, 0.3823], ["Ga", 0.6667, 0.3333, 0.3823], ["Ga", 0.8333, 0.6667, 0.3823], ["Ga", 0.8333, 0.1667, 0.3823], ["N", 0.1667, 0.6667, 0.3685], ["N", 0.3333, 1.0, 0.3685], ["N", 0.1667, 0.1667, 0.3685], ["N", 0.3333, 0.5, 0.3685], ["N", 0.5, 0.8333, 0.3685], ["N", 0.5, 0.3333, 0.3685], ["N", 0.6667, 0.6667, 0.3685], ["N", 0.8333, 1.0, 0.3685], ["N", 0.6667, 0.1667, 0.3685], ["N", 0.8333, 0.5, 0.3685], ["N", 0.0, 0.8333, 0.3685], ["N", 1.0, 0.3333, 0.3685], ["H", 0.3333, 1.0, 0.3464], ["H", 0.1667, 0.1667, 0.3464], ["H", 0.3333, 0.5, 0.3464], ["H", 0.5, 0.8333, 0.3464], ["H", 0.6667, 0.6667, 0.3464], ["H", 0.6667, 0.1667, 0.3464], ["H", 0.8333, 0.5, 0.3464], ["H", 0.0, 0.8333, 0.3464], ["H", 1.0, 0.3333, 0.3464], ["Ga", 0.9993, 0.5005, 0.9997], ["Ga", 0.168, 0.8351, 0.0001], ["Ga", 0.9986, 0.9969, 0.0012], ["Ga", 0.1631, 0.3297, 0.0016], ["Ga", 0.334, 0.6614, 0.0022], ["Ga", 0.3378, 0.1654, 0.9954], ["Ga", 0.4966, 0.495, 0.9977], ["Ga", 0.6653, 0.8316, 0.001], ["Ga", 0.5006, 0.9949, 0.9991], ["Ga", 0.6667, 0.3317, 0.0009], ["Ga", 0.8307, 0.6641, 0.0025], ["Ga", 0.8314, 0.1637, 0.0015], ["N", 0.1675, 0.6659, 0.0137], ["N", 0.3371, 0.0021, 0.0127], ["N", 0.17, 0.1634, 0.0124], ["N", 0.331, 0.4938, 0.0146], ["N", 0.4986, 0.83, 0.0147], ["N", 0.498, 0.3297, 0.0128], ["N", 0.6609, 0.6614, 0.014], ["N", 0.8331, 0.9978, 0.0152], ["N", 0.664, 0.1633, 0.0138], ["N", 0.8329, 0.4981, 0.0146], ["N", 0.9994, 0.8315, 0.0146], ["N", 0.9979, 0.3336, 0.0142], ["Ga", 0.1666, 0.6666, 0.056], ["Ga", 0.3345, 0.0014, 0.0552], ["Ga", 0.1683, 0.1661, 0.0554], ["Ga", 0.3339, 0.4992, 0.0564], ["Ga", 0.5001, 0.8335, 0.0565], ["Ga", 0.4989, 0.3326, 0.0551], ["Ga", 0.6649, 0.6654, 0.056], ["Ga", 0.8333, 0.9995, 0.0567], ["Ga", 0.6659, 0.166, 0.056], ["Ga", 0.8334, 0.4994, 0.0565], ["Ga", 0.0003, 0.8333, 0.0565], ["Ga", 0.9998, 0.3338, 0.0563], ["N", 0.0, 0.5, 0.07], ["N", 0.1667, 0.8333, 0.07], ["N", 0.0, 0.0, 0.07], ["N", 0.1667, 0.3333, 0.07], ["N", 0.3333, 0.6667, 0.07], ["N", 0.3333, 0.1667, 0.07], ["N", 0.5, 0.5, 0.07], ["N", 0.6667, 0.8333, 0.07], ["N", 0.5, 0.0, 0.07], ["N", 0.6667, 0.3333, 0.07], ["N", 0.8333, 0.6667, 0.07], ["N", 0.8333, 0.1667, 0.07], ["Ga", 0.0, 0.5, 0.1124], ["Ga", 0.1667, 0.8333, 0.1124], ["Ga", 0.0, 0.0, 0.1124], ["Ga", 0.1667, 0.3333, 0.1124], ["Ga", 0.3333, 0.6667, 0.1124], ["Ga", 0.3333, 0.1667, 0.1124], ["Ga", 0.5, 0.5, 0.1124], ["Ga", 0.6667, 0.8333, 0.1124], ["Ga", 0.5, 0.0, 0.1124], ["Ga", 0.6667, 0.3333, 0.1124], ["Ga", 0.8333, 0.6667, 0.1124], ["Ga", 0.8333, 0.1667, 0.1124], ["N", 0.1667, 0.6667, 0.1262], ["N", 0.3333, 1.0, 0.1262], ["N", 0.1667, 0.1667, 0.1262], ["N", 0.3333, 0.5, 0.1262], ["N", 0.5, 0.8333, 0.1262], ["N", 0.5, 0.3333, 0.1262], ["N", 0.6667, 0.6667, 0.1262], ["N", 0.8333, 1.0, 0.1262], ["N", 0.6667, 0.1667, 0.1262], ["N", 0.8333, 0.5, 0.1262], ["N", 0.0, 0.8333, 0.1262], ["N", 1.0, 0.3333, 0.1262], ["Ga", 0.1667, 0.6667, 0.1686], ["Ga", 0.3333, 1.0, 0.1686], ["Ga", 0.1667, 0.1667, 0.1686], ["Ga", 0.3333, 0.5, 0.1686], ["Ga", 0.5, 0.8333, 0.1686], ["Ga", 0.5, 0.3333, 0.1686], ["Ga", 0.6667, 0.6667, 0.1686], ["Ga", 0.8333, 1.0, 0.1686], ["Ga", 0.6667, 0.1667, 0.1686], ["Ga", 0.8333, 0.5, 0.1686], ["Ga", 0.0, 0.8333, 0.1686], ["Ga", 1.0, 0.3333, 0.1686], ["N", 0.0, 0.5, 0.1824], ["N", 0.1667, 0.8333, 0.1824], ["N", 0.0, 0.0, 0.1824], ["N", 0.1667, 0.3333, 0.1824], ["N", 0.3333, 0.6667, 0.1824], ["N", 0.3333, 0.1667, 0.1824], ["N", 0.5, 0.5, 0.1824], ["N", 0.6667, 0.8333, 0.1824], ["N", 0.5, 0.0, 0.1824], ["N", 0.6667, 0.3333, 0.1824], ["N", 0.8333, 0.6667, 0.1824], ["N", 0.8333, 0.1667, 0.1824], ["Ga", 0.0, 0.5, 0.2248], ["Ga", 0.1667, 0.8333, 0.2248], ["Ga", 0.0, 0.0, 0.2248], ["Ga", 0.1667, 0.3333, 0.2248], ["Ga", 0.3333, 0.6667, 0.2248], ["Ga", 0.3333, 0.1667, 0.2248], ["Ga", 0.5, 0.5, 0.2248], ["Ga", 0.6667, 0.8333, 0.2248], ["Ga", 0.5, 0.0, 0.2248], ["Ga", 0.6667, 0.3333, 0.2248], ["Ga", 0.8333, 0.6667, 0.2248], ["Ga", 0.8333, 0.1667, 0.2248], ["N", 0.1667, 0.6667, 0.2386], ["N", 0.3333, 1.0, 0.2386], ["N", 0.1667, 0.1667, 0.2386], ["N", 0.3333, 0.5, 0.2386], ["N", 0.5, 0.8333, 0.2386], ["N", 0.5, 0.3333, 0.2386], ["N", 0.6667, 0.6667, 0.2386], ["N", 0.8333, 1.0, 0.2386], ["N", 0.6667, 0.1667, 0.2386], ["N", 0.8333, 0.5, 0.2386], ["N", 0.0, 0.8333, 0.2386], ["N", 1.0, 0.3333, 0.2386], ["H", 0.3333, 1.0, 0.2607], ["H", 0.1667, 0.1667, 0.2607], ["H", 0.3333, 0.5, 0.2607], ["H", 0.5, 0.8333, 0.2607], ["H", 0.6667, 0.6667, 0.2607], ["H", 0.6667, 0.1667, 0.2607], ["H", 0.8333, 0.5, 0.2607], ["H", 0.0, 0.8333, 0.2607], ["H", 1.0, 0.3333, 0.2607], ["Ga", 0.343, 0.7701, 0.8488], ["O", 0.9679, 0.6446, 0.9156], ["O", 0.1498, 0.3275, 0.9611], ["O", 0.1368, 0.115, 0.6908], ["Ga", 0.1024, 0.7958, 0.7265], ["Ga", 0.3725, 0.7573, 0.7304], ["O", 0.5841, 0.8792, 0.9112], ["O", 0.3673, 0.3722, 0.7852], ["Ga", 0.5591, 0.4758, 0.7756], ["O", 0.2116, 0.6017, 0.8657], ["Ga", 0.7075, 0.6425, 0.7249], ["O", 0.8267, 0.817, 0.9082], ["Ga", 0.705, 0.5242, 0.8772], ["O", 0.0376, 0.2845, 0.8606], ["O", 0.5093, 0.9067, 0.7514], ["O", 0.3627, 0.166, 0.9541], ["O", 0.6166, 0.1065, 0.8507], ["O", 0.7168, 0.4817, 0.7141], ["O", 0.1389, 0.126, 0.8005], ["O", 0.1788, 0.8535, 0.9611], ["Ga", 0.5076, 0.9093, 0.7904], ["Ga", 0.8219, 0.518, 0.9422], ["Be", 0.9387, 0.7367, 0.8294], ["Ga", 0.0053, 0.1637, 0.9432], ["Ga", 0.7247, 0.7803, 0.7874], ["O", 0.8638, 0.4187, 0.7545], ["O", 0.7992, 0.7808, 0.6969], ["O", 0.8753, 0.1091, 0.913], ["O", 0.3616, 0.155, 0.8355], ["O", 0.6276, 0.1536, 0.9153], ["O", 0.1301, 0.1658, 0.9128], ["O", 0.8429, 0.1601, 0.9623], ["O", 0.5891, 0.6109, 0.8057], ["O", 0.125, 0.2594, 0.7484], ["O", 0.3106, 0.1414, 0.6441], ["Ga", 0.9691, 0.9511, 0.7083], ["O", 0.0872, 0.7128, 0.7643], ["O", 0.3533, 0.9273, 0.8656], ["Ga", 0.981, 0.0108, 0.8221], ["O", 0.9916, 0.5305, 0.9602], ["Ga", 0.7022, 0.9705, 0.7316], ["O", 0.832, 0.3125, 0.8116], ["O", 0.1573, 0.8324, 0.6455], ["O", 0.4958, 0.7503, 0.8557], ["O", 0.0654, 0.8594, 0.6915], ["O", 0.3778, 0.6654, 0.6477], ["Ga", 0.9868, 0.3009, 0.82], ["O", 0.2969, 0.8745, 0.7237], ["O", 0.8837, 0.0529, 0.7133], ["O", 0.3184, 0.4283, 0.7004], ["O", 0.6088, 0.6209, 0.8742], ["Ga", 0.7781, 0.4366, 0.8219], ["O", 0.3111, 0.5799, 0.7476], ["O", 0.1127, 0.8426, 0.8299], ["O", 0.89, 0.1098, 0.8158], ["O", 0.879, 0.8299, 0.8116], ["O", 0.309, 0.1628, 0.7401], ["Ga", 0.5067, 0.5995, 0.8405], ["O", 0.9148, 0.6042, 0.8109], ["O", 0.5385, 0.9797, 0.6466], ["Ga", 0.1482, 0.9965, 0.6619], ["O", 0.033, 0.9164, 0.7443], ["Ga", 0.7175, 0.0249, 0.8351], ["O", 0.2852, 0.9947, 0.7778], ["O", 0.335, 0.7953, 0.8088], ["O", 0.9897, 0.3622, 0.7036], ["Ga", 0.5389, 0.8244, 0.6693], ["O", 0.3478, 0.4177, 0.8464], ["Ga", 0.4464, 0.8054, 0.9401], ["Ga", 0.2122, 0.4294, 0.8678], ["Be", 0.4084, 0.5547, 0.7227], ["O", 0.9979, 0.5143, 0.6484], ["Be", 0.6055, 0.3108, 0.7122], ["O", 0.5742, 0.099, 0.795], ["O", 0.464, 0.4654, 0.9586], ["O", 0.6779, 0.8075, 0.6485], ["Ga", 0.3149, 0.4694, 0.9445], ["Ga", 0.9623, 0.2247, 0.7304], ["O", 0.8413, 0.1976, 0.6481], ["Ga", 0.0046, 0.6847, 0.6664], ["Ga", 0.1631, 0.0736, 0.7642], ["O", 0.6745, 0.8376, 0.9613], ["O", 0.4143, 0.1672, 0.8994], ["O", 0.6401, 0.8824, 0.8075], ["O", 0.4534, 0.7001, 0.7026], ["Ga", 0.1902, 0.8254, 0.7955], ["O", 0.5249, 0.9733, 0.9598], ["O", 0.0765, 0.0491, 0.8566], ["Ga", 0.8226, 0.8268, 0.9476], ["Ga", 0.2443, 0.0904, 0.9208], ["Ga", 0.4792, 0.2952, 0.6576], ["O", 0.6218, 0.9772, 0.6959], ["O", 0.6819, 0.4461, 0.913], ["Ga", 0.3346, 0.4931, 0.6634], ["Be", 0.2508, 0.6188, 0.8985], ["Ga", 0.8647, 0.4388, 0.7127], ["O", 0.4621, 0.2706, 0.6957], ["O", 0.1581, 0.3675, 0.647], ["Ga", 0.7035, 0.057, 0.9343], ["O", 0.7098, 0.8226, 0.75], ["Ga", 0.9014, 0.5855, 0.7708], ["Ga", 0.6699, 0.1348, 0.6696], ["O", 0.6227, 0.3568, 0.7948], ["O", 0.6543, 0.379, 0.8514], ["Ga", 0.2994, 0.2705, 0.8188], ["O", 0.569, 0.21, 0.7417], ["Ga", 0.9966, 0.3546, 0.6639], ["O", 0.1479, 0.9281, 0.8963], ["O", 0.8232, 0.6696, 0.9623], ["Ga", 0.3989, 0.0527, 0.7441], ["O", 0.6173, 0.2697, 0.6435], ["O", 0.4635, 0.45, 0.6456], ["O", 0.2688, 0.4918, 0.9067], ["O", 0.3495, 0.6438, 0.9621], ["O", 0.9697, 0.9515, 0.6471], ["Ga", 0.668, 0.8098, 0.8855], ["Ga", 0.5407, 0.1937, 0.8246], ["O", 0.7165, 0.2746, 0.6959], ["Ga", 0.7106, 0.2424, 0.7685], ["O", 0.9832, 0.9933, 0.9606], ["Ga", 0.2184, 0.988, 0.8568], ["Ga", 0.981, 0.1095, 0.882], ["O", 0.1544, 0.4181, 0.8054], ["Ga", 0.5086, 0.0725, 0.8846], ["O", 0.7614, 0.6268, 0.7649], ["O", 0.5241, 0.5331, 0.7391], ["O", 0.7935, 0.9643, 0.8636], ["Ga", 0.1185, 0.6987, 0.9402], ["Ga", 0.9659, 0.7826, 0.8939], ["Ga", 0.2313, 0.4199, 0.7703], ["Be", 0.8097, 0.7928, 0.6614], ["O", 0.2769, 0.7378, 0.9182], ["O", 0.8763, 0.6762, 0.8619], ["O", 0.795, 0.1465, 0.7526], ["O", 0.0103, 0.6224, 0.7048], ["O", 0.6824, 0.349, 0.9611], ["Ga", 0.2916, 0.2524, 0.7086], ["O", 0.8433, 0.6723, 0.6484], ["Ga", 0.5482, 0.2638, 0.931]]}, "definitions": "The barrier for holes is the channel's valence edge less the insulator's, and that for electrons is the insulator's conduction edge less the channel's. By our own rule, the glass's valence edge passes over one filled level for every 20 anions, which in oxides usually puts it 0.2 to 0.7 eV under the highest, and with nitrogen can put it further. Its conduction edge passes over up to as many empty levels that are spread over fewer than ten atoms.", "run_times": ["r²SCAN and HSE06 on the channel's crystal (4 atoms): 11 s on 16 vCPUs (Intel Xeon).", "melt, quench and vibrations of the glass with PET-MAD, 6 runs (125 atoms): 1,600 to 3,230 s each on 4 vCPUs (AMD EPYC, Intel Xeon).", "r²SCAN relaxation of the glass in the DFT code, 6 runs (125 atoms): 247 to 411 s each on 16 vCPUs (AMD EPYC, Intel Xeon).", "levels of the glass in the DFT code, once with HSE06 and twice with dielectric-dependent PBE0, 6 runs (125 atoms): 577 to 704 s each on 16 vCPUs (AMD EPYC, Intel Xeon).", "melt and quench of the insulator on the channel with PET-MAD, 10 runs (307 atoms): 766 to 1,980 s each on 16 vCPUs (AMD EPYC, Intel Xeon).", "r²SCAN relaxation of the stack in the DFT code, 10 runs (397 atoms): 268 to 1,470 s each on 16 vCPUs (AMD EPYC, Intel Xeon)."]}